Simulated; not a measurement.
{"formula": "C21H13N3O2", "space_group": "P-1", "property": "Bader charges", "method": {"name": "r²SCAN+rVV10, with Bader's analysis of the density", "program": "our DFT code", "known_error": "In our tests on over 100 crystals, our DFT code's and VASP's mean charges of an element differed by 0.01 e in the median, and by about 0.3 e at most, in perchlorates, where our DFT code's match a calculation with all the electrons."}, "notes": ["Sites are numbered by element in the order of the structure's list, and are given only where an element's atoms differ by 0.05 e or more.", "A Bader charge is not an oxidation state: in a salt it's usually smaller, and in an alloy it also counts how the atoms share the space.", "Our own script averages the atoms' charges, and gives any maximum of the density on a bond between two like atoms of a non-metal or metalloid to those atoms."], "caution": "The crystal's structure or ground state is in some doubt; see the notes after the results.", "structure": {"cell": {"a": 7.438, "b": 10.595, "c": 11.339, "alpha": 63.12, "beta": 69.21, "gamma": 88.1}, "sites": [["C", "2i", 0.0275, 0.2689, 0.1318], ["C", "2i", 0.0149, 0.4748, 0.1711], ["C", "2i", 0.1204, 0.3933, 0.1114], ["C", "2i", 0.1836, 0.5678, 0.7471], ["C", "2i", 0.1709, 0.7714, 0.7872], ["C", "2i", 0.179, 0.1437, 0.8145], ["C", "2i", 0.1849, 0.2789, 0.57], ["C", "2i", 0.1881, 0.2843, 0.4459], ["C", "2i", 0.2077, 0.1525, 0.6778], ["C", "2i", 0.211, 0.1606, 0.4292], ["C", "2i", 0.2268, 0.012, 0.9173], ["C", "2i", 0.2385, 0.0304, 0.6584], ["C", "2i", 0.2353, 0.0353, 0.533], ["C", "2i", 0.2778, 0.6917, 0.7256], ["C", "2i", 0.2725, 0.8853, 0.2536], ["C", "2i", 0.2843, 0.8939, 0.1236], ["C", "2i", 0.3275, 0.7695, 0.3475], ["C", "2i", 0.3565, 0.7846, 0.09], ["C", "2i", 0.3716, 0.7931, 0.9555], ["C", "2i", 0.3994, 0.6612, 0.3131], ["C", "2i", 0.4166, 0.6693, 0.1846], ["H", "2i", 0.1068, 0.2053, 0.0835], ["H", "2i", 0.0845, 0.5733, 0.1535], ["H", "2i", 0.1582, 0.3697, 0.5906], ["H", "2i", 0.1697, 0.3812, 0.3626], ["H", "2i", 0.2159, 0.9699, 0.2782], ["H", "2i", 0.2134, 0.1651, 0.3312], ["H", "2i", 0.2752, 0.4263, 0.0489], ["H", "2i", 0.2641, 0.5013, 0.7036], ["H", "2i", 0.254, 0.9409, 0.5184], ["H", "2i", 0.3142, 0.7607, 0.4494], ["H", "2i", 0.4327, 0.7256, 0.6651], ["H", "2i", 0.4428, 0.5712, 0.3879], ["H", "2i", 0.4743, 0.5877, 0.1553], ["O", "2i", 0.1219, 0.2374, 0.8471], ["O", "2i", 0.4498, 0.7148, 0.9072], ["N", "2i", 0.2291, 0.0095, 0.0323], ["N", "2i", 0.2671, 0.9047, 0.7604], ["N", "2i", 0.2792, 0.9043, 0.8808]], "relaxed_in": "r²SCAN+rVV10", "starting_structure": "a measured one from the Crystallography Open Database"}, "values": {"mean_charges_e": {"C": 0.21, "H": 0.07, "O": -1.19, "N": -1.0}, "charges_of_unlike_sites_e": {"C1": -0.04, "C2": -0.03, "C3": -0.02, "C4": -0.04, "C5": 0.28, "C6": 1.05, "C7": -0.03, "C8": -0.02, "C9": -0.02, "C10": -0.03, "C11": 1.12, "C12": 0.4, "C13": -0.02, "C14": -0.01, "C15": -0.03, "C16": 0.51, "C17": -0.04, "C18": -0.01, "C19": 1.4, "C20": -0.02, "C21": -0.01, "H1": 0.13, "H2": 0.07, "H3": 0.08, "H4": 0.07, "H5": 0.07, "H6": 0.08, "H7": 0.09, "H8": 0.05, "H9": 0.07, "H10": 0.06, "H11": 0.08, "H12": 0.04, "H13": 0.09, "N1": -1.29, "N2": -0.83, "N3": -0.87}, "mean_basin_volumes_Å3": {"C": 9.9, "H": 6.6, "O": 17.1, "N": 11.6}}, "ground_state": {"method": "r²SCAN+rVV10", "program": "our DFT code", "energy_above_hull_meV_per_atom": 254, "magnetic_order": "none"}, "notes_on_the_results": {"notes": ["The remaining notes are on the crystal's structure and ground state.", "Its volume ends 7% smaller than in the measured structure from which it began. The calculation leaves out thermal and zero-point expansion.", "In our tests on crystals of molecules, so narrow a gap in r²SCAN+rVV10 was typically 25 to 40% narrower than HSE06's, which may itself be too narrow."]}, "run_times": {"this_property": ["Our DFT code, r²SCAN+rVV10 single point with Bader charges (78 atoms, 72 k-points): 53 s on 16 vCPUs (AMD EPYC)."]}}